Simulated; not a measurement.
{"formula": "LaCuSi3", "space_group": "I4mm", "property": "optical response and colour of a metal", "method": {"name": "r²SCAN", "program": "dft", "known_error": "In our tests on 21 metals, its reflectance near 633 nm missed the measured one by 4 percentage points in the median, but by 19 to 28 in copper, TiN and AuAl₂, and in an earlier test by 38 in VN."}, "notes": ["The spectrum is that of independent particles, without local fields or spin–orbit coupling. The free electrons' damping isn't calculated, but taken as 0.1 eV. The transitions between bands are smeared by 0.1 eV, and their lifetimes, which would smooth peaks and dips, are left out.", "A reflectance is a flat surface's at normal incidence, and the colour is that of its mirror reflection in daylight. They and ε are means over polarisations. The film is free-standing and has that mean ε, and the sunlight is AM1.5G. The sphere is far smaller than the wavelength, and a value for a range is a mean over photon energy.", "r²SCAN puts the filled d bands of Cu too high, so any transitions from them begin too low, in a true metal by some tenths of an eV. r²SCAN misplaces the f levels of La, so the transitions from or to them are unreliable.", "The lowest plasmon is taken as the first energy at which ε₁ rises through zero with an ε₂ under 2, or under 5 if that zero is sharp. The strongest peak of energy loss can lie far higher. Over 8 eV ε₁ often grazes zero, so the plasmon can be many eV wide, and another zero could have counted. Its energy hasn't been tested against measurement."], "values": {"unscreened_plasma_energy_of_free_electrons_eV": 5.63, "least_unscreened_plasma_energy_over_polarisations_eV": 3.51, "polarisation_of_plasmon_and_onset": "across c", "lowest_plasmon_eV": 15.21, "interband_onset_eV": null, "reflectance_percent": {"450 nm": 60, "550 nm": 62, "633 nm": 62, "650 nm": 62}, "permittivity_at_633_nm": {"ε1": -1.5, "ε2": 30}, "interband_ε2": {"0.5 eV": 43, "0.75 eV": 42, "1 eV": 38, "1.25 eV": 36, "1.5 eV": 31, "2 eV": 30, "3 eV": 19, "5 eV": 7.6}, "plasmonic_quality_−ε1/ε2_at_633_nm": 0.05, "colour_CIELAB": {"L*": 83, "a*": 0, "b*": 2, "C*": 2}, "sunlight_absorbed_by_an_opaque_piece_percent": 36, "daylight_through_a_10_nm_film_percent": 16, "width_of_hyperbolic_range_eV": 0.0, "absorption_of_a_small_sphere_in_water_um2_per_um3": {"400 to 700 nm": 11, "700 to 1350 nm": 3.6}, "mean_interband_ε2_from_800_to_2500_nm": 38}, "structure": {"cell": {"a": 4.37, "c": 9.307}, "sites": [["La", "2a", 0, 0, 0], ["Cu", "2a", 0, 0, 0.3615], ["Si", "2a", 0, 0, 0.6202], ["Si", "4b", 0, 0.5, 0.2478]], "relaxed_in": "r²SCAN", "starting_structure": "a calculated one from the Alexandria database"}, "ground_state": {"method": "r²SCAN", "program": "dft", "energy_above_hull_meV_per_atom": 112, "magnetic_order": "none"}, "notes_on_the_results": {"notes": ["The free electrons' plasma energy is 5.63 eV (6.4 across c and 3.5 along c). The plasmon is given for light polarised across c, where the crystal conducts best. With the transitions between bands, the lowest plasmon lies at 15.21 eV, where that polarisation's ε₁ rises through zero and ε₂, with the free electrons' part, is 0.36.", "For light polarised across c, the ε₂ of the transitions between bands is already over 1 at 0.3 eV, the lowest energy that is looked at, so no onset is given. A clear window, in which it stays under 1 just above the plasmon, is looked for only where the plasmon lies under 5 eV.", "At 633 nm, by axis, ε is −9.1 + 32i across c and 14 + 28i along c. Depending on the polarisation, it reflects 66% across c and 55% along c, a contrast of 12 points by the unrounded values.", "The absorption of a small sphere of it in water has no strong, clear peak between 0.5 and 5 eV, but rises to 68 μm² per μm³ by 5 eV. The sphere's plasmon needs ε₁ near −3.5 and a small ε₂.", "From 0.67 eV to 3.08 eV, ε₁ is negative for one polarisation and positive for another. But to count as hyperbolic it has to be larger in size than ε₂ in both, and no such range is 0.05 eV wide. Within that stretch it comes nearest at 0.87 eV, where ε is −29 + 54i across c and 10 + 19i along c."]}, "run_times": {"this_property": ["r²SCAN single point with independent-particle optics (5 atoms, 800 k-points, 400-point k-mesh for the optics, 62 bands, k·p interpolation between the k-points): 69 s on 4 vCPUs (Intel Xeon)."]}}